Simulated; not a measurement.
{"title": "Diffusion of Ru through V₂N, by V vacancies", "series": ["Guests in V₂N, on the V site", "Ru in conducting nitrides, on a metal's site"], "method": "Plane-wave PAW DFT in our DFT code, in a neutral periodic cell of the ideal crystal, of fixed size, at 0 K, with no zero-point energy or spin–orbit coupling. The learned potential PET-MAD-S 1.6 proposed starting structures, and gives none of the values. r²SCAN relaxed them with quicker settings: a 2×2×2 k-mesh, a smearing of 0.2 eV, coarser grids, larger cores for a host's late metals, and plane waves that fade out around 390 eV. r²SCAN's energies are single points at those structures, on a 6×6×6 mesh (interpolated from a coarser one) with that cutoff at 510 eV and a search for lower electronic and magnetic states, and are extrapolated from a smearing of 0.1 eV to none. PBEsol, RPBE and optB86b-vdW gave single points on the coarse mesh, with spin only where r²SCAN has moments and with those structures stretched to each one's own lattice, and take r²SCAN's correction for the mesh. ", "search": "The potential found 23 forms and tried 83 paths between them. r²SCAN then made 16 relaxations, screened the saddles that could matter by single points, and made 10 climbing-image elastic bands, from bent starts. No saddle's vibrations were calculated. The search allows one vacancy, within 5.0 Å of the guest, and at most one host atom on a wrong site, so it leaves out clusters of vacancies. This is diffusion through the perfect lattice, while in a real film grain boundaries are often much faster.", "definitions": "The migration barrier is the highest saddle of the lowest path found on which the guest can travel without end, over the defect's lowest form. The pair has to travel as a whole, so the vacancy must also get round the guest, or leave it and come back. A binding energy is positive where the two attract. The activation energies are the highest saddle over the lone guest on its site, with and without the cost of making the vacancy, and hold at low temperature while few guests are paired. But where a vacancy costs less than the binding energy, most guests on these sites are paired in equilibrium, so the one with equilibrium vacancies counts from the pair, and equals the migration barrier. Clusters aren't allowed for. A guest that prefers another sort of site has to pay that difference too. A removed host atom goes to a reservoir at either of two limits. Each is where the host meets that pure element (body-centred cubic V; N₂ gas) or, if that comes first, where the other element's vacancies cost nothing. Each method has its own limits, which are named as in r²SCAN. These are outer bounds, which ignore antisites, the host's other compounds and any that the guest would form. A relaxation volume is by how much the defect would swell the crystal at a fixed shape (which the bulk modulus also assumes), and directions are on the conventional cell's three axes.", "known_errors": "Against measurements, the main method's activation energies with equilibrium vacancies, taken at a pure element's chemical potential or midway between the two and not at these records' narrower limits, were 51% off on average (2.25 eV, and at worst 101% too high, for Mo in MoSi₂) for 10 cases in TiC, ZrC, NbC, NiAl, MoSi₂, TiSi₂, CoSi₂ and TiN, and 9 were too high. That misses our mark for the values. The other functionals erred alike. The cell's size and the search's limits explain a part. The rest, which wasn't tested, is probably that real samples are off stoichiometry, and diffuse by clusters of defects or along boundaries. So diffusion in a real film may be many decades faster. The barrier wasn't checked apart from the other terms. In tests, a final mesh 1.6 times as dense moved 9 barriers by 0.01 eV on average (0.4% of their size, and 0.03 eV at most), and 21 vacancies' formation energies by 0.03 eV on average (1.4% of their size, and 0.13 eV at most). Cells of twice the size moved 14 barriers by 0.09 eV on average (3.0% of their size, and 0.39 eV at most), and 12 vacancies' formation energies by 0.07 eV on average (2.3% of their size, and 0.29 eV at most). VASP in our DFT code's place moved 7 barriers by 0.01 eV on average (0.3% of their size, and 0.02 eV at most), and 4 vacancies' formation energies by 0.01 eV on average (0.3% of their size, and 0.02 eV at most). The search can miss a lower path or form. Of 53 routes that a test searched again, twice as hard and with other potentials, 4 ended with a saddle or a resting form over 0.1 eV lower, and 2 with one that much higher, by up to 23% of the barrier. Binding energies are less sure in proportion. The denser mesh moved 7 of them by 0.03 eV on average (9% of their size, and 0.06 eV at most), and the larger cells moved 10 by 0.04 eV (10%, and 0.14 eV at most).", "doubts": ["Some of these results are doubtful; see the notes after them."], "host": {"name": "V₂N", "structure": "ε-Fe₂N type, a hexagonal metal with half its octahedral holes filled", "space_group": "P-31m (162)", "r²SCAN lattice constants, Å": [4.876, 4.876, 4.515], "r²SCAN bulk modulus, GPa": 287, "supercell": "108 sites, at least 10.75 Å from their images", "formation energy, eV per atom": {"r²SCAN": -1.1, "PBEsol": -1.12, "RPBE": -0.85, "optB86b-vdW": -1.1}, "r²SCAN mean Bader charges, e": {"V": 0.89, "N": -1.79}, "r²SCAN chemical potentials, in eV from the pure elements'": {"V-rich": {"V": 0.0, "N": -3.29}, "N-rich": {"V": -1.64, "N": 0.0}}}, "values": {"migration barrier, eV": {"r²SCAN": 2.61, "PBEsol": 2.78, "RPBE": 2.54, "optB86b-vdW": 2.63}, "vacancy's formation energy, eV": {"against pure V": {"r²SCAN": 2.77, "PBEsol": 3.0, "RPBE": 2.48, "optB86b-vdW": 2.88}, "V-rich": {"r²SCAN": 2.77, "PBEsol": 3.0, "RPBE": 2.48, "optB86b-vdW": 2.88}, "N-rich": {"r²SCAN": 1.13, "PBEsol": 1.31, "RPBE": 1.21, "optB86b-vdW": 1.23}}, "activation energy with equilibrium vacancies, eV": {"V-rich": {"r²SCAN": 4.96, "PBEsol": 5.38, "RPBE": 4.66, "optB86b-vdW": 5.12}, "N-rich": {"r²SCAN": 3.32, "PBEsol": 3.69, "RPBE": 3.39, "optB86b-vdW": 3.48}}, "binding energy of the lowest pair, eV": {"r²SCAN": 0.41, "PBEsol": 0.4, "RPBE": 0.36, "optB86b-vdW": 0.39}, "activation energy at a fixed concentration of vacancies, eV": {"r²SCAN": 2.2, "PBEsol": 2.38, "RPBE": 2.18, "optB86b-vdW": 2.24}, "r²SCAN binding energy of a pair 4.51 Å apart, partly with the quicker settings, eV": 0.03, "the path's highest hop that moves the guest": {"in which": "the guest moves 2.96 Å", "its top over the lowest pair, eV": {"r²SCAN": 2.53, "PBEsol": 2.77, "RPBE": 2.52, "optB86b-vdW": 2.59}}, "directions": "That barrier is for travel within the (0 0 1) plane or any equivalent. A vacancy that goes further than 5.0 Å from the guest wasn't tried, and might open more directions at that barrier.", "migration barrier in all three dimensions (an upper bound), eV": {"r²SCAN": 3.36, "PBEsol": 3.5, "RPBE": 3.27, "optB86b-vdW": 3.37}, "agreement": "r²SCAN, PBEsol, RPBE and optB86b-vdW put the migration barrier from 2.54 to 2.78 eV, a spread of 9% of r²SCAN's value."}, "rates": {"about": "Each is log₁₀ of a rate in s⁻¹, as ν exp(−E/kT) with that functional's energy. ν is 5.7 THz, the frequency in a sine-shaped well of the limiting hop's r²SCAN height, length and mass. That leaves out the entropy and the number of equivalent hops, which can add two or more decades, and an error of 0.1 eV is 0.75 decades at 400 °C.", "one pair's passages over the highest saddle": {"100 °C": {"r²SCAN": -22.4, "PBEsol": -24.8, "RPBE": -21.6, "optB86b-vdW": -22.7}, "400 °C": {"r²SCAN": -6.8, "PBEsol": -8.0, "RPBE": -6.3, "optB86b-vdW": -6.9}, "800 °C": {"r²SCAN": 0.5, "PBEsol": -0.3, "RPBE": 0.8, "optB86b-vdW": 0.4}}}, "the lowest form, in r²SCAN": {"form": "The guest is on a site of V, 0.06 Å from its centre. Empty site: V (2.8 Å from the guest).", "guest's nearest atoms' distances, Å": {"N": [2.03, 2.03, 2.03]}, "guest's Bader charge, e": -0.19, "guest's Bader volume, Å³": 16.2, "guest's moment, μB": 0.0, "relaxation volume, Å³": -1.6, "atoms around the guest (x y z from it, Å)": "N -0.85 -1.45 -1.14; N 1.68 0.01 -1.14; N -0.82 1.42 1.19; V -2.42 -1.37 0.08; V 2.40 1.41 0.08; V -0.08 -2.78 0.05; V 2.45 -1.32 0.05; V -1.65 -0.08 -2.24; V 0.90 1.39 -2.24; V -1.63 -0.02 2.27; V 0.83 1.40 2.27; V -2.44 1.41 0.06; V 0.00 2.81 0.06; V 0.81 -1.41 2.31; N 1.60 -2.77 1.13; N -3.24 0.00 -1.10; N 1.63 2.81 -1.10"}, "the highest saddle, in r²SCAN": {"on a hop in which": "an atom of V moves 2.77 Å", "that atom's nearest atoms' distances, Å": {"N": [1.9, 2.08, 2.38], "V": [2.33, 2.41]}, "guest's nearest atoms' distances, Å": {"N": [2.0, 2.06, 2.07]}, "guest's Bader charge, e": -0.24, "guest's Bader volume, Å³": 16.8, "guest's moment, μB": 0.0, "relaxation volume, Å³": 1.1, "atoms around the guest (x y z from it, Å)": "N -0.85 1.38 1.18; N 1.65 -0.03 -1.24; N -0.86 -1.46 -1.18; V 2.41 1.29 0.06; V -0.01 2.76 0.02; V 0.79 1.38 2.29; V -1.64 -0.09 2.26; V -2.46 1.36 0.00; V 0.82 1.37 -2.31; V -2.44 -1.42 0.00; V -0.04 -2.82 0.04; V 2.36 -1.56 -0.24; V 0.76 -1.43 -2.34; V -1.68 -0.06 -2.31; V 2.02 -0.93 1.97; N 1.63 2.74 -1.12; N 1.62 -2.78 1.12; N -3.30 -0.04 -1.16"}, "path": {"about": "Energies here are r²SCAN's with the quicker settings, over form A, which is the lowest with the final ones. These hops can be repeated without end, and each round advances the guest by 4.22 Å along [2 1 0] on average.", "forms": {"A": {"energy, eV": 0.0, "form": "The guest is on a site of V, 0.06 Å from its centre. Empty site: V (2.8 Å from the guest)."}, "B": {"energy, eV": 0.17, "form": "The guest is on a site of V, 0.09 Å from its centre. Empty site: V (2.9 Å from the guest)."}, "C": {"energy, eV": 0.29, "form": "The guest is on a site of V, 0.04 Å from its centre. Empty site: V (2.8 Å from the guest)."}, "D": {"energy, eV": 0.36, "form": "The guest is on a site of V, 0.04 Å from its centre. Empty site: V (3.9 Å from the guest)."}, "E": {"energy, eV": 0.0, "form": "The guest is on a site of V, 0.13 Å from its centre. Empty site: V (2.8 Å from the guest)."}}, "hops": [{"from": "A", "to": "B", "in which": "an atom of V moves 2.84 Å", "top, eV": 2.52}, {"from": "B", "to": "C", "in which": "the guest moves 2.84 Å", "top, eV": 2.49}, {"from": "C", "to": "D", "in which": "an atom of V moves 2.64 Å", "top, eV": 2.54}, {"from": "D", "to": "E", "in which": "an atom of V moves 2.77 Å", "top, eV": 2.62}, {"from": "E", "to": "E", "in which": "the guest moves 2.96 Å", "top, eV": 2.57}, {"from": "E", "to": "D", "in which": "an atom of V moves 2.77 Å", "top, eV": 2.62}, {"from": "D", "to": "C", "in which": "an atom of V moves 2.64 Å", "top, eV": 2.54}, {"from": "C", "to": "B", "in which": "the guest moves 2.84 Å", "top, eV": 2.49}, {"from": "B", "to": "A", "in which": "an atom of V moves 2.84 Å", "top, eV": 2.52}]}, "notes_on_the_results": {"doubts": ["The search stopped with hops still untried that might give a lower path."]}, "run_times": ["r²SCAN relaxation of the perfect supercell, in our DFT code (108 atoms): 55 s on 16 vCPUs (AMD EPYC).", "r²SCAN single points at the full cutoff, on the fine mesh with a search for lower electronic states, and on the coarse mesh, in our DFT code, 9 runs (107 to 108 atoms): 657 to 1,779 s each on 16 vCPUs (AMD EPYC).", "single points in PBEsol, RPBE, optB86b-vdW, in our DFT code, 4 runs (107 to 108 atoms): 103 to 3,629 s each on 8 vCPUs (AMD EPYC).", "relaxations of a reference crystal or molecule in each functional, in our DFT code, 8 runs (1 to 9 atoms): 8 to 49 s each on 8 vCPUs (AMD EPYC).", "a search for forms and paths with the learned potential PET-MAD-S 1.6, which only proposes structures (107 atoms): 676 s on 8 vCPUs (AMD EPYC).", "a stretch of the search for the lowest path, which is many r²SCAN relaxations and elastic bands, in our DFT code, 6 runs (107 atoms): 2,019 to 4,124 s each on 16 vCPUs (AMD EPYC, Intel Xeon).", "single points in HSE06, in our DFT code (107 atoms): 606 s on one H200.", "a search for single sites' forms with the learned potential PET-MAD-S 1.6, which only proposes structures, 2 runs (107 to 108 atoms): 90 to 533 s each on 4 vCPUs (AMD EPYC).", "r²SCAN relaxations of one site, in our DFT code, 2 runs (107 to 108 atoms): 254 to 436 s each on 8 vCPUs (AMD EPYC)."]}